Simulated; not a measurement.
{"material": "amorphous SiO₂/largely crystalline HfO₂ with an oxide layer of 75% Ti and 25% Ho", "family": "dipole layers between amorphous silica and largely crystalline hafnia", "design": {"dopant": "Ho", "codopant": "Ti", "share": 75}, "added_cations_1e14_per_cm2": {"Ho": 1.81, "Ti": 5.44}, "method": "Learned potentials made this structure. NEP89 quenched the two films, and PET-MAD relaxed them, and then, with every mass set to 25 u, melted the middle of the stack at 5000 K, held it at 3200 K for 4.5 ps, cooled it to 1400 K in 9 ps and then to 100 K, and relaxed it. r²SCAN in our DFT code at 500 eV (PAW, Γ point, dipole correction) then relaxed it for up to 12 steps, towards 0.12 eV/Å. Atoms tagged 0 stayed where the potentials put them, and those tagged 2 moved as one body. The undoped stacks' and crystalline oxides' values were calculated beforehand in our DFT code, with the same PAW files. A threshold shift is the vacuum step of a blank, which is the same stack with a layer of HfO₂, less this stack's. The learned potential is poor for open 4f shells, so it melted Y in place of Ho, and only the DFT relaxation tells the two apart. There Ho is trivalent, with its 4f electrons held in the core, so their levels are left out of the gap.", "check_against_measurements": "This method missed its check: for six elements, differences between mean shifts were 0.32 V off, where 0.25 was allowed and predicting no change gives 0.44. That supports a large change's direction, and not its size. The other quantities are unchecked. No measured shift was compared for Ho. Measured with Ti alone, in other stacks: about +0.25 V for 1 nm of its oxide (Maeng et al., Applied Physics Letters 96, 082905, 2010).", "limits": "There is no silicon channel, gate metal or fixed charge, and the layer was put at the interface by hand. The potentials have no explicit long-range electrostatics. PET-MAD's energies favour large dipoles more than r²SCAN's do, so it probably exaggerates differences between layers. The slab's free faces can set its gap. The melt's height is fixed by an assumed volume for each oxide, which the added thickness mostly repeats.", "note": "This is one small glass. Its step scatters from glass to glass by 0.6 to 1.2 V, depending on the layer, so only the mean of many is a prediction. A state's shares are as our DFT code divides it among the atoms, and another division would give other shares.", "caution": "Some of these results are doubtful; see the notes after them.", "zero_of_the_shifts": "The blank only adds HfO₂ to HfO₂, which should shift nothing, yet its vacuum step lies 0.26 ± 0.05 V from that of the stack with no layer, for an unknown cause. So the zero of these shifts is unsure by about that much, and those from the blank were mostly more negative than the measured ones. This layer's mean shift is negative from the blank and positive from the stack with no layer, so the calculation doesn't show which way it moves a threshold.", "threshold_shift_of_all_cells_V": {"mean": -0.212, "standard_error": 0.063, "cells": 127, "mean_from_the_stack_with_no_layer": 0.057}, "r2SCAN": {"vacuum_step_hafnia_less_silica_eV": -1.119, "slab_gap_eV": 3.31, "highest_filled_state_shares": {"Si": 0.0, "O": 0.95, "Hf": 0.05, "Ho": 0.0, "Ti": 0.0}, "lowest_empty_state_shares": {"Si": 0.0, "O": 0.19, "Hf": 0.02, "Ho": 0.0, "Ti": 0.79}, "threshold_shift_V": -0.277, "largest_force_left_eV_per_angstrom": 0.075, "dopants": {"Ho": {"effective_coordination_number": 5.77, "oxygen_bond_angstrom": 2.273, "share_of_its_oxygens_on_Si": 0.09, "share_of_its_oxygens_on_Hf": 0.73}, "Ti": {"effective_coordination_number": 4.14, "oxygen_bond_angstrom": 1.855, "share_of_its_oxygens_on_Si": 0.24, "share_of_its_oxygens_on_Hf": 0.57}}, "Si_O_Si_bridges": 45, "oxygens_on_one_Si": 6, "O_O_bonds": 0}, "structure_from_the_learned_potentials": {"cell_angstrom": [10.5, 10.5, 29.0], "elements": "Si O O Si O O O O O O O O O O Si O O O O Si O Si O Si O O O Si O O Si O Si Si O O O O O Si O O Si Si Si Si Si O O O O O O Si Si O O O Si Si Si Si O O O O O O Si Si O O O O Hf O O Hf Hf O O Hf O O O O O Hf Hf O O Hf Hf O O Hf O O O O O Hf O O O Hf Hf Hf O O Hf O O O Hf O O O O O O O O Hf O Hf Hf Hf Hf O O O O O O O O Hf Hf Hf Hf O O O Ho Ti O O Ho O O O O O O O O O Ti O Ti O O Ti Ti O Ti", "tags": "10011111001101001000000010101101100110010001010000011001001111001111100122122122222111111222112121112121222112121222112211221121211122121222111111111111111111111111111", "positions_angstrom": [[5.58, 5.225, 9.936], [6.033, 1.217, 6.328], [3.886, 8.082, 8.644], [4.04, 4.294, 12.273], [1.214, 1.161, 11.936], [0.515, 6.396, 11.869], [10.27, 0.309, 9.878], [6.7, 4.087, 10.182], [4.447, 2.524, 8.054], [1.002, 2.716, 5.291], [1.079, 3.729, 11.447], [8.078, 2.229, 11.387], [8.086, 0.843, 8.013], [1.599, 7.803, 9.843], [3.244, 1.565, 8.584], [6.092, 9.52, 7.86], [2.651, 7.721, 12.358], [9.304, 9.105, 8.062], [6.905, 5.936, 6.056], [1.547, 9.244, 5.895], [5.449, 5.414, 8.307], [9.769, 4.477, 8.523], [0.288, 3.91, 7.423], [2.596, 6.413, 6.018], [3.59, 8.215, 17.76], [10.462, 9.365, 5.615], [7.867, 10.196, 10.27], [6.982, 0.121, 7.03], [3.363, 2.798, 12.38], [4.199, 4.696, 10.685], [2.14, 1.703, 5.906], [9.037, 4.645, 11.528], [3.049, 6.715, 13.562], [4.805, 9.402, 8.831], [7.857, 9.764, 5.962], [8.993, 3.297, 9.267], [2.884, 5.164, 13.07], [8.753, 5.523, 7.833], [1.642, 5.239, 5.42], [2.064, 2.432, 11.43], [5.622, 3.816, 6.155], [9.032, 7.354, 5.999], [8.516, 5.862, 6.269], [7.9, 0.66, 11.598], [4.952, 2.414, 6.504], [0.096, 0.089, 11.492], [9.152, 8.893, 6.427], [4.192, 6.049, 5.998], [2.104, 0.169, 5.354], [2.278, 7.878, 5.313], [9.487, 4.816, 5.408], [2.704, 2.028, 10.01], [0.546, 9.082, 11.806], [5.515, 5.344, 6.671], [2.284, 7.912, 8.395], [5.117, 9.619, 10.397], [2.138, 6.531, 7.573], [2.01, 1.713, 7.542], [8.928, 10.366, 9.038], [1.323, 7.74, 11.425], [0.1, 4.999, 11.171], [8.15, 3.599, 10.623], [3.814, 0.082, 8.422], [1.738, 9.137, 7.498], [0.153, 5.3, 9.59], [9.249, 0.248, 12.389], [6.056, 6.486, 10.859], [6.46, 0.573, 12.276], [5.36, 9.926, 11.961], [0.465, 4.179, 5.833], [3.65, 2.209, 5.556], [4.057, 10.422, 12.74], [7.232, 10.021, 23.643], [1.984, 3.01, 23.66], [7.263, 8.143, 19.628], [1.984, 10.014, 23.648], [4.428, 6.507, 23.709], [2.364, 8.274, 19.582], [5.857, 3.01, 22.169], [9.672, 3.014, 23.706], [7.232, 3.017, 23.636], [0.612, 10.015, 22.176], [9.673, 6.517, 23.7], [3.336, 2.905, 19.181], [10.212, 5.214, 15.247], [8.726, 0.92, 18.405], [3.522, 9.904, 19.902], [4.441, 3.02, 17.343], [7.227, 4.657, 19.503], [1.984, 6.517, 23.659], [4.428, 3.004, 23.704], [0.614, 3.016, 22.185], [2.191, 4.758, 19.507], [2.021, 0.892, 14.724], [9.997, 4.764, 21.891], [4.868, 10.092, 17.121], [2.02, 8.262, 21.697], [0.903, 9.942, 19.987], [6.489, 9.993, 20.037], [4.647, 6.866, 13.765], [7.268, 8.264, 21.692], [9.93, 6.596, 18.473], [9.995, 8.266, 21.885], [0.79, 6.494, 20.036], [2.023, 4.767, 21.704], [8.526, 8.265, 23.274], [3.276, 1.257, 23.282], [7.095, 1.382, 19.534], [3.26, 5.113, 17.679], [7.27, 4.772, 21.687], [2.501, 1.048, 19.548], [4.427, 10.007, 23.707], [8.469, 6.338, 19.768], [9.673, 10.015, 23.699], [8.523, 1.265, 23.27], [7.267, 1.265, 21.685], [2.538, 2.806, 16.619], [5.984, 6.482, 19.943], [9.996, 1.268, 21.886], [4.74, 1.258, 21.885], [0.723, 4.886, 18.01], [8.744, 4.756, 17.725], [4.746, 4.761, 21.894], [3.276, 8.257, 23.282], [6.045, 3.036, 20.132], [4.739, 6.466, 18.193], [8.524, 4.764, 23.274], [10.203, 10.081, 18.305], [5.858, 10.01, 22.174], [8.471, 3.068, 19.642], [5.608, 1.306, 18.104], [2.89, 0.32, 17.536], [2.02, 1.269, 21.697], [4.744, 8.258, 21.891], [10.478, 2.67, 16.374], [7.234, 6.516, 23.653], [5.778, 4.567, 18.056], [0.614, 6.515, 22.182], [5.863, 6.511, 22.179], [3.279, 4.758, 23.287], [10.044, 3.059, 18.396], [0.776, 3.27, 20.042], [2.235, 6.86, 14.95], [0.816, 1.398, 18.376], [2.022, 8.734, 16.188], [6.871, 7.783, 16.017], [6.443, 9.458, 15.82], [5.482, 4.602, 12.978], [1.788, 4.722, 15.949], [6.165, 8.195, 17.928], [4.725, 1.39, 15.795], [3.36, 6.504, 19.78], [0.354, 10.183, 16.434], [8.548, 7.087, 16.629], [3.87, 9.508, 15.363], [5.503, 6.515, 16.205], [4.367, 4.138, 15.535], [6.132, 8.619, 12.548], [8.618, 5.315, 15.867], [7.218, 4.208, 15.344], [5.709, 5.065, 14.886], [9.007, 8.565, 18.81], [0.919, 8.079, 18.0], [1.301, 1.437, 16.394], [6.166, 6.88, 12.7], [7.213, 6.653, 14.278], [3.752, 0.585, 14.457]]}, "structure_after_r2SCAN": {"cell_angstrom": [10.5, 10.5, 29.0], "elements": "Si O O Si O O O O O O O O O O Si O O O O Si O Si O Si O O O Si O O Si O Si Si O O O O O Si O O Si Si Si Si Si O O O O O O Si Si O O O Si Si Si Si O O O O O O Si Si O O O O Hf O O Hf Hf O O Hf O O O O O Hf Hf O O Hf Hf O O Hf O O O O O Hf O O O Hf Hf Hf O O Hf O O O Hf O O O O O O O O Hf O Hf Hf Hf Hf O O O O O O O O Hf Hf Hf Hf O O O Ho Ti O O Ho O O O O O O O O O Ti O Ti O O Ti Ti O Ti", "tags": "10011111001101001000000010101101100110010001010000011001001111001111100122122122222111111222112121112121222112121222112211221121211122121222111111111111111111111111111", "positions_angstrom": [[5.539, 5.12, 9.899], [6.033, 1.217, 6.328], [3.886, 8.082, 8.644], [3.97, 4.147, 12.13], [1.238, 1.011, 11.943], [0.436, 6.305, 11.872], [10.255, 0.309, 9.88], [6.674, 4.002, 10.109], [4.447, 2.524, 8.054], [1.002, 2.716, 5.291], [0.961, 3.585, 11.463], [7.956, 2.126, 11.3], [8.086, 0.843, 8.013], [1.612, 7.744, 9.853], [3.244, 1.565, 8.584], [6.092, 9.52, 7.86], [2.523, 7.638, 12.43], [9.304, 9.105, 8.062], [6.905, 5.936, 6.056], [1.547, 9.244, 5.895], [5.449, 5.414, 8.307], [9.769, 4.477, 8.523], [0.288, 3.91, 7.423], [2.596, 6.413, 6.018], [3.297, 7.7, 17.623], [10.462, 9.365, 5.615], [7.882, 10.107, 10.268], [6.982, 0.121, 7.03], [3.307, 2.669, 12.316], [4.147, 4.526, 10.548], [2.14, 1.703, 5.906], [8.969, 4.544, 11.51], [2.946, 6.516, 13.522], [4.805, 9.402, 8.831], [7.857, 9.764, 5.962], [8.994, 3.267, 9.232], [2.812, 5.046, 12.847], [8.753, 5.523, 7.833], [1.642, 5.239, 5.42], [1.993, 2.323, 11.409], [5.622, 3.816, 6.155], [9.032, 7.354, 5.999], [8.516, 5.862, 6.269], [7.876, 0.568, 11.602], [4.952, 2.414, 6.504], [0.064, 0.009, 11.483], [9.152, 8.893, 6.427], [4.192, 6.049, 5.998], [2.104, 0.169, 5.354], [2.278, 7.878, 5.313], [9.487, 4.816, 5.408], [2.63, 1.987, 9.98], [0.42, 8.972, 11.751], [5.515, 5.344, 6.671], [2.284, 7.912, 8.395], [5.168, 9.556, 10.388], [2.138, 6.531, 7.573], [2.01, 1.713, 7.542], [8.921, 10.356, 9.037], [1.252, 7.648, 11.421], [0.037, 4.899, 11.185], [8.11, 3.507, 10.57], [3.814, 0.082, 8.422], [1.738, 9.137, 7.498], [0.152, 5.247, 9.617], [9.243, 0.24, 12.396], [5.958, 6.361, 10.857], [6.482, 0.38, 12.342], [5.394, 9.741, 11.972], [0.465, 4.179, 5.833], [3.65, 2.209, 5.556], [4.046, 10.176, 12.705], [6.932, 9.516, 23.474], [1.684, 2.504, 23.492], [6.98, 7.643, 19.485], [1.685, 9.509, 23.48], [4.128, 6.001, 23.541], [2.057, 7.748, 19.403], [5.557, 2.505, 22.0], [9.372, 2.508, 23.538], [6.932, 2.512, 23.468], [0.312, 9.51, 22.008], [9.374, 6.012, 23.532], [3.0, 2.395, 18.974], [10.018, 4.834, 15.121], [8.41, 0.405, 18.261], [3.252, 9.384, 19.709], [4.134, 2.528, 17.156], [6.932, 4.161, 19.33], [1.684, 6.012, 23.49], [4.128, 2.499, 23.536], [0.314, 2.511, 22.017], [1.902, 4.236, 19.346], [1.775, 0.109, 14.678], [9.697, 4.259, 21.722], [4.616, 9.527, 17.12], [1.721, 7.757, 21.528], [0.631, 9.468, 19.814], [6.187, 9.49, 19.876], [4.544, 6.67, 13.732], [6.969, 7.759, 21.523], [9.647, 6.131, 18.319], [9.695, 7.761, 21.716], [0.503, 6.013, 19.87], [1.724, 4.262, 21.535], [8.227, 7.76, 23.105], [2.976, 0.752, 23.113], [6.787, 0.885, 19.378], [3.0, 4.592, 17.514], [6.97, 4.267, 21.519], [2.201, 0.515, 19.374], [4.127, 9.502, 23.538], [8.172, 5.839, 19.6], [9.374, 9.51, 23.531], [8.224, 0.76, 23.102], [6.967, 0.76, 21.516], [2.237, 2.33, 16.326], [5.688, 5.979, 19.774], [9.696, 0.763, 21.718], [4.441, 0.753, 21.716], [0.473, 4.396, 17.832], [8.495, 4.33, 17.535], [4.446, 4.256, 21.725], [2.976, 7.751, 23.114], [5.755, 2.549, 19.972], [4.453, 5.963, 18.042], [8.224, 4.259, 23.105], [9.889, 9.604, 18.15], [5.558, 9.505, 22.006], [8.17, 2.582, 19.41], [5.259, 0.806, 18.021], [2.568, -0.224, 17.376], [1.72, 0.764, 21.528], [4.444, 7.753, 21.723], [10.143, 2.179, 16.179], [6.934, 6.011, 23.484], [5.495, 4.05, 17.883], [0.315, 6.01, 22.013], [5.563, 6.006, 22.01], [2.979, 4.253, 23.118], [9.754, 2.6, 18.19], [0.46, 2.782, 19.866], [2.092, 6.477, 14.891], [0.526, 0.931, 18.173], [1.755, 8.406, 16.034], [6.675, 7.39, 15.928], [6.298, 9.086, 15.847], [5.398, 4.429, 12.853], [1.564, 4.33, 15.821], [5.84, 7.734, 17.816], [4.478, 0.934, 15.712], [3.062, 5.981, 19.616], [-0.018, 9.721, 16.282], [8.327, 6.686, 16.551], [3.753, 8.952, 15.31], [5.348, 6.044, 16.107], [4.163, 3.691, 15.354], [6.119, 8.413, 12.563], [8.398, 4.937, 15.694], [7.04, 3.78, 15.18], [5.525, 4.641, 14.792], [8.744, 8.081, 18.742], [0.635, 7.613, 17.813], [0.963, 0.954, 16.214], [6.073, 6.656, 12.696], [7.11, 6.289, 14.241], [3.559, 0.036, 14.446]]}, "notes_on_the_results": {"known_limit": "Where our DFT code holds a lanthanide's 4f shell in the core, it uses pslibrary's PAW files with an added f projector. That projector was set by agreement with VASP, so a repeat in VASP isn't wholly independent. "}, "run_times": ["melt and quench of 2 cells with the learned potential PET-MAD, 64 runs (167 atoms): 1,998 to 6,622 s each on 4 vCPUs (AMD EPYC, Intel Xeon).", "r²SCAN relaxation in our DFT code, 128 runs (167 atoms): 124 to 1,223 s each on 16 vCPUs (AMD EPYC, Intel Xeon).", "HSE06 single point in our DFT code, 4 runs (167 atoms): 518 to 1,206 s each on 16 vCPUs (AMD EPYC, Intel Xeon)."]}